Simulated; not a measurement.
{"formula": "NbP2", "space_group": "C2/m", "property": "electric field gradients and quadrupole couplings", "method": {"name": "r²SCAN", "program": "dft", "known_error": "In our tests on 74 crystals, 83 quadrupole couplings of various elements lay typically 10% from the measured ones, and within 25% four times in five, though small ones can be far off."}, "notes": ["The gradients are for atoms at rest. Vzz is the tensor's principal value of largest size. A coupling is the size of eQVzz/h, for the isotope's tabulated quadrupole moment Q (Stone, IAEA, INDC(NDS)-0833, 2021). A site's number counts its element's sites in the structure's order."], "caution": "Some of these results are doubtful; see the notes after them.", "structure": {"cell": {"a": 8.873, "b": 3.294, "c": 7.558, "beta": 119.05}, "sites": [["Nb", "4i", 0.1598, 0, 0.2007], ["P", "4i", 0.1333, 0, 0.5265], ["P", "4i", 0.4032, 0, 0.0988]], "relaxed_in": "r²SCAN", "starting_structure": "a calculated one from the Materials Project"}, "values": {"sites": {"Nb": {"Vzz_1e21_V_per_m2": -5.03, "asymmetry": 0.74, "Vzz_axis": "at 40° to its shortest bond (to P)", "isotope": "93Nb", "quadrupole_coupling_size_MHz": 38.9, "highest_NQR_line_MHz": 6.19}, "P1": {"Vzz_1e21_V_per_m2": -7.31, "asymmetry": 0.48}, "P2": {"Vzz_1e21_V_per_m2": -2.63, "asymmetry": 0.3}}}, "ground_state": {"method": "r²SCAN", "program": "dft", "energy_above_hull_meV_per_atom": 0, "magnetic_order": "none"}, "notes_on_the_results": {"notes": ["By Löwdin's projections, Nb's d orbitals hold 4.29 electrons, and dxy + dx²−y² − (dxz + dyz)/2 − dz² is −0.12, with z along the axis of Vzz. These counts move charge from anions to cations, so they compare only between sites with like neighbours, and to about 0.03 electron. A positive imbalance makes Vzz more positive, but uneven p orbitals, which aren't counted, often outweigh it.", "At P1 and P2, a coarser mesh of k-points may change the gradient by up to a quarter, or by 0.04 × 10²¹ V/m² where it is small."]}, "run_times": {"this_property": ["r²SCAN single point with electric field gradients, 2 runs (6 atoms): 4 s (1,920 k-points) and 9 s (4,800 k-points) on 16 vCPUs (AMD EPYC).", "r²SCAN single point (6 atoms, 960 k-points): 23 s on 4 vCPUs (Intel Xeon).", "Together these used 5.0 vCPU-minutes."]}}